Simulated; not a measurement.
{"material": "amorphous SiO₂", "defect": "As in place of O", "method": "These results are calculated by density functional theory, in the hybrid HSE06 unless a key names another functional. The film is modelled by 6 periodic cells, with no surface, which were chosen from 12 for a low energy, a wide gap and few dangling bonds. First the learned potential PET-MAD-S 1.6 quenched them from the melt at about 80 K/ps, with springs to keep hot anions from pairing. r²SCAN then aged each by keeping whichever of over 100 local disturbances lowered it, and r²SCAN+rVV10 relaxed it to zero stress. Plain r²SCAN then relaxed its atoms once more. Each site is a random O atom of a cell. The film only relaxes about the defect, and isn't melted or annealed with it, so an impurity that was there during growth may be bonded otherwise. Our plane-wave PAW DFT code relaxed each charge at fixed volume and spin, first in r²SCAN (500 eV) from distorted starts and from the neighbouring charges' structures, and then in HSE06 (450 eV) from the best of those, at the k-point (¼, ¼, ¼), with Γ too for the band edges. Spin–orbit coupling and zero-point motion are left out. Charged cells have Kumagai and Oba's correction, and vertical levels that of Gake et al., both in our own code, with the film's dielectric constants from perturbation theory in r²SCAN, at Γ in one to three of its cells.", "known_error": "In our tests, mostly on vacancies, H and main-group guests in oxides and nitrides, a site's thermodynamic level in HSE06 moved by 0.05 eV in VASP at the same structures (root mean square), by 0.2 in a cell four times as large, and by 0.2 with 60% more starts, which moved a mean of six sites by 0.1. Most hardly moved, and a few by 1 eV or more. Those starts moved HSE06's vertical levels by 0.4 eV, and formation energies in both HSE06 and r²SCAN by 0.2, apart from two sites in Si₃N₄. Where we compared them, HSE06's gaps of such cells lay from about 1.5 eV under measured ones (SiO₂ and AlN) to about 1 over (Nb₂O₅), so whether a level near an edge is in a real film's gap isn't settled.", "check_against_measurements": "In HSE06, eleven vertical levels in amorphous oxides were 0.9 eV from measured absorption, photoemission and detrapping energies (root mean square), which misses our bar of 0.6, though an absorption also has the attraction that these leave out. The error in a change was 1.2 eV, against 2.1 for predicting none. HSE06's thermodynamic levels in two silicate glasses failed against redox potentials in melts: under 80% of pairs were in order, and changes were worse than predicting none. A melt compensates each charge and these cells don't, and the errors follow the defect's charge, by about 1 eV for each unit.", "warnings": ["Some of these results are doubtful; see the notes after them."], "definitions": "A level is the Fermi level at which two relaxed charges are equal in energy, whatever barrier lies between them. A vertical level keeps the atoms of its first charge, and has no attraction between electron and hole. Each method's edges are its own highest filled and lowest empty levels of the same cell with nothing added. They can be tail states, and they and the film's own traps can lie on the miscoordinated atoms that a fast quench leaves. U is the level at which a charge gains an electron less that at which it loses one. It is given only at sites where every carrier is on or beside the defect, so its mean needn't be the difference of the mean levels. A carrier counts as spread if under about half of it lies in a sphere of 15 atoms' volume. So small a cell can't hold a shallow, hydrogen-like state. A state with no unpaired electron is spin-restricted. Each method has its own state of each charge, which is the lowest that it found, except that one with a spread carrier has to be 0.7 eV lower to count, and one with a carrier trapped elsewhere 0.5 eV. Charges that weren't tried can be lower, as the film itself can trap further carriers. A bond is any contact within 0.45 Å of the covalent radii's sum that no third atom bridges at over 80°. Formation energies have the Fermi level at the method's own valence edge, and exchange atoms with black As and O₂ molecules. They leave out what the glass itself gained, where undoing the defect shows a gain. An atom's spin or share is that in its Voronoi cell.", "charges_tried": ["+1", "0", "−1"], "site": "5 of 6", "place_angstrom": [2.93, 8.65, 7.65], "bonds_of_the_O_that_was_there_in_r2scan": "Si at 1.60, Si at 1.62 Å", "the_host_cells_atoms_by_number_of_bonds_in_r2scan": {"O": {"2": 72}, "Si": {"4": 36}}, "structure_before_relaxing_made_from_the_r2scan_host": {"lattice_angstrom": [[11.877, -0.06, -0.297], [-0.068, 11.385, -0.465], [-0.317, -0.476, 11.243]], "positions_angstrom": {"O1": [5.76, 6.25, 10.24], "O2": [6.48, -0.36, 7.38], "O3": [9.84, 4.15, 0.96], "O4": [4.8, 6.81, 7.69], "O5": [5.25, 3.54, -0.12], "O6": [11.4, 9.49, 7.95], "O7": [1.22, 1.02, 10.57], "O8": [0.94, 4.47, 8.99], "O9": [3.06, 2.71, 9.34], "O10": [4.76, 6.53, 3.7], "O11": [6.75, 5.13, 1.15], "O12": [8.39, 1.08, 6.36], "O13": [3.46, 5.29, 9.33], "O14": [11.2, 0.19, 5.59], "O15": [4.84, 10.05, 8.8], "O16": [8.43, 9.53, -0.23], "O17": [0.31, 7.93, 6.27], "O18": [10.52, 5.15, 7.31], "O19": [1.69, 4.62, 3.09], "O20": [1.73, 10.85, 5.32], "O21": [11.64, 9.66, 3.37], "O22": [7.74, 4.56, 10.16], "O23": [7.79, 10.16, 4.8], "O24": [3.38, 1.71, 6.04], "O25": [1.14, 8.69, 1.66], "O26": [3.09, -0.08, 7.99], "O27": [7.16, 10.96, 9.42], "O28": [11.54, 10.78, 1.01], "O29": [11.13, 3.67, 3.34], "O30": [5.88, 9.14, 3.41], "O31": [1.48, 3.14, 5.09], "O32": [8.21, 7.13, 0.59], "O33": [2.55, 6.49, 1.58], "O34": [5.38, 1.32, 9.15], "O35": [4.0, 4.14, 4.92], "O36": [0.9, 0.68, 3.74], "O37": [10.39, 8.42, 1.27], "O38": [9.08, 2.22, 2.79], "O39": [0.43, 2.06, 1.6], "O40": [10.5, 5.2, 9.89], "O41": [5.85, 4.47, 8.34], "O42": [8.43, 3.48, 5.41], "O43": [0.14, 6.98, 8.76], "O44": [8.76, 6.06, 5.4], "O45": [2.18, 11.55, 1.0], "O46": [9.72, 10.61, 9.69], "O47": [0.37, 5.49, 5.24], "O48": [2.37, 10.06, 9.78], "O49": [11.27, 2.87, 10.47], "O50": [2.61, 6.65, 6.09], "O51": [4.87, 4.12, 2.52], "O52": [2.78, 4.05, 7.15], "O53": [8.74, 4.79, 3.16], "O54": [9.83, 7.63, 7.18], "O55": [2.08, 3.88, 0.6], "O56": [8.58, 0.67, 0.89], "O57": [3.46, 8.61, 2.96], "O58": [8.94, 10.24, 7.17], "O59": [8.21, 9.15, 2.38], "O60": [7.23, 0.16, 3.11], "O61": [4.5, 8.36, 5.51], "O62": [6.49, 4.88, 4.53], "O63": [12.04, 5.45, 0.88], "O64": [10.86, 0.6, 8.24], "O65": [10.53, 2.55, 6.63], "O66": [8.22, 3.13, 7.99], "O67": [8.02, 5.79, 7.86], "O68": [1.38, 7.4, 3.87], "O69": [1.12, 1.52, 7.31], "O70": [4.06, 1.26, -0.15], "O71": [6.72, 2.42, 1.75], "Si72": [2.38, 0.64, 6.76], "Si73": [1.17, 6.89, 5.38], "Si74": [8.08, 4.83, 4.62], "Si75": [5.0, 4.93, 3.92], "Si76": [8.91, 2.57, 6.63], "Si77": [0.38, 11.02, 4.43], "Si78": [1.68, 5.13, 1.58], "Si79": [2.34, -0.01, 11.17], "Si80": [4.96, 5.73, 8.9], "Si81": [11.41, 1.22, 6.86], "Si82": [0.97, 2.71, 0.21], "Si83": [2.16, 7.78, 2.51], "Si84": [0.64, 4.23, 4.26], "Si85": [2.52, 4.12, 8.73], "Si86": [3.27, 9.99, 8.44], "Si87": [7.87, 1.35, 2.16], "Si88": [11.62, 9.34, 1.76], "Si89": [11.41, 7.98, 7.39], "Si90": [5.91, 3.77, 1.33], "Si91": [10.19, 10.55, 8.15], "Si92": [8.62, 11.03, -0.79], "Si93": [7.47, 4.44, 8.57], "Si94": [5.99, -0.18, 8.91], "Si95": [4.7, 8.15, 3.91], "Si96": [9.28, 6.15, 6.92], "Si97": [3.75, 7.59, 6.74], "Si98": [-0.37, 5.43, 8.9], "Si99": [9.73, 3.69, 2.53], "Si100": [0.83, 0.6, 2.14], "Si101": [4.27, 1.99, 10.14], "Si102": [7.25, 6.03, -0.09], "Si103": [7.87, 10.96, 6.2], "Si104": [8.8, 8.56, 1.0], "Si105": [10.65, 4.21, 11.17], "Si106": [7.23, 10.04, 3.3], "Si107": [2.95, 3.27, 5.77], "As108": [2.93, 8.65, 7.65]}}, "gap_in_hse06_ev": 7.45, "gap_in_r2scan_ev": 6.3, "levels": [{"charges": "+1/0", "above_valence_edge_in_hse06_ev": 2.83, "below_conduction_edge_in_hse06_ev": 4.62, "above_valence_edge_in_r2scan_ev": 1.86}, {"charges": "0/−1", "above_valence_edge_in_hse06_ev": 4.93, "below_conduction_edge_in_hse06_ev": 2.52, "above_valence_edge_in_r2scan_ev": 4.05}], "vertical_levels": [{"from_charge": "+1", "to_charge": "0", "above_valence_edge_in_hse06_ev": 5.24, "below_conduction_edge_in_hse06_ev": 2.21}, {"from_charge": "0", "to_charge": "+1", "above_valence_edge_in_hse06_ev": 1.32, "below_conduction_edge_in_hse06_ev": 6.13}, {"from_charge": "0", "to_charge": "−1", "above_valence_edge_in_hse06_ev": 6.0, "below_conduction_edge_in_hse06_ev": 1.45}, {"from_charge": "−1", "to_charge": "0", "above_valence_edge_in_hse06_ev": 3.64, "below_conduction_edge_in_hse06_ev": 3.81}], "u_by_charge_in_hse06_ev": {"0": 2.1}, "states_in_hse06": [{"charge": "+1", "unpaired_electrons": 0, "carriers": "on or beside the defect", "lowest_of_the_charges_tried_at_fermi_levels": "below 2.83 eV", "formation_energy_in_r2scan_ev": 5.7, "correction_included_in_hse06_ev": 0.57, "bonds_of_the_added_As": "O at 2.07, Si at 2.29, Si at 2.30 Å", "new_bonds_between_anions": ["O17–As108 at 2.07 Å"], "other_minima": [{"uncorrected_energy_over_this_in_hse06_ev": 0.87, "unpaired_electrons": 2}], "unpaired_electrons_tried_in_either_method": [0, 2], "starts": {"HSE06": 2, "r²SCAN": 13}, "largest_force_ev_per_angstrom": 0.04, "relaxed_positions_of_atoms_that_moved_over_0.15_angstrom": {"O1": [5.92, 6.29, 10.18], "O2": [6.31, -0.62, 7.38], "O4": [5.07, 6.75, 7.57], "O5": [5.42, 3.51, -0.17], "O7": [1.27, 1.17, 10.73], "O8": [1.08, 4.63, 9.11], "O10": [4.74, 6.48, 3.53], "O12": [8.2, 0.93, 6.56], "O13": [3.65, 5.32, 9.28], "O14": [11.04, 0.06, 5.62], "O15": [4.6, 10.0, 8.79], "O16": [8.29, 9.49, -0.18], "O17": [0.93, 7.9, 6.68], "O18": [10.71, 5.03, 7.35], "O19": [1.6, 4.79, 3.18], "O24": [3.22, 1.71, 6.06], "O25": [1.2, 8.88, 1.66], "O26": [2.84, -0.06, 8.03], "O27": [6.99, 10.79, 9.4], "O28": [11.6, 10.94, 0.98], "O29": [11.02, 3.85, 3.46], "O30": [5.98, 9.02, 3.16], "O31": [1.39, 3.27, 5.15], "O33": [2.48, 6.62, 1.64], "O34": [5.29, 1.21, 9.09], "O36": [0.74, 0.8, 3.85], "O37": [10.48, 8.54, 1.07], "O38": [9.24, 2.08, 2.73], "O39": [0.43, 2.24, 1.74], "O41": [6.04, 4.48, 8.31], "O42": [8.05, 3.16, 5.36], "O43": [-0.06, 7.03, 8.93], "O44": [8.89, 5.64, 5.38], "O45": [2.23, 11.79, 1.21], "O46": [9.59, 10.46, 9.63], "O47": [0.38, 5.67, 5.31], "O48": [2.26, 10.22, 10.0], "O50": [2.92, 6.52, 5.71], "O53": [8.5, 4.53, 3.14], "O54": [10.1, 7.45, 6.68], "O55": [2.08, 4.03, 0.7], "O58": [8.81, 10.04, 7.14], "O59": [8.41, 9.11, 2.43], "O61": [4.77, 8.3, 5.4], "O62": [6.39, 4.97, 4.64], "O64": [10.66, 0.55, 8.2], "O65": [10.33, 2.44, 6.46], "O67": [8.28, 5.8, 7.89], "O68": [1.35, 7.63, 3.92], "O69": [0.92, 1.52, 7.26], "Si72": [2.2, 0.66, 6.74], "Si73": [1.4, 6.91, 5.34], "Si74": [7.93, 4.59, 4.63], "Si76": [8.72, 2.42, 6.6], "Si78": [1.61, 5.27, 1.65], "Si79": [2.36, 0.16, 11.37], "Si80": [5.16, 5.73, 8.86], "Si81": [11.22, 1.15, 6.81], "Si82": [0.99, 2.85, 0.34], "Si83": [2.16, 7.94, 2.53], "Si84": [0.56, 4.36, 4.33], "Si86": [3.01, 10.11, 8.57], "Si88": [11.64, 9.47, 1.66], "Si91": [10.04, 10.48, 8.09], "Si92": [8.5, 10.94, -0.83], "Si93": [7.64, 4.47, 8.58], "Si94": [5.84, -0.31, 8.89], "Si95": [4.81, 8.1, 3.76], "Si96": [9.48, 5.96, 6.82], "Si97": [4.03, 7.42, 6.53], "Si100": [0.81, 0.77, 2.25], "Si103": [7.71, 10.78, 6.22], "As108": [2.45, 7.93, 8.09]}}, {"charge": "0", "unpaired_electrons": 1, "carriers": "on or beside the defect", "lowest_of_the_charges_tried_at_fermi_levels": "above 2.83 eV and below 4.93 eV", "formation_energy_in_r2scan_ev": 7.56, "bonds_of_the_added_As": "Si at 2.23, Si at 2.27 Å", "atoms_with_most_spin": [{"atom": "As108", "spin": 0.75}], "unpaired_electrons_tried_in_either_method": [1], "starts": {"HSE06": 1, "r²SCAN": 13}, "largest_force_ev_per_angstrom": 0.035, "relaxed_positions_of_atoms_that_moved_over_0.15_angstrom": {"O1": [5.86, 6.23, 10.1], "O4": [4.99, 6.5, 7.42], "O5": [5.36, 3.72, -0.19], "O7": [1.32, 1.08, 10.74], "O16": [8.26, 9.61, -0.25], "O27": [7.21, 11.17, 9.38], "O28": [11.67, 10.93, 1.0], "O36": [0.84, 0.77, 3.86], "O37": [10.37, 8.64, 1.15], "O39": [0.49, 2.2, 1.72], "O41": [5.95, 4.29, 8.36], "O43": [-0.06, 6.99, 8.85], "O45": [2.33, 11.79, 1.25], "O48": [2.59, 10.27, 10.09], "O50": [2.69, 6.58, 5.78], "O68": [1.2, 7.44, 3.82], "O70": [4.18, 1.51, 0.05], "Si79": [2.5, 0.2, 11.43], "Si80": [5.08, 5.61, 8.79], "Si86": [3.33, 10.05, 8.66], "Si97": [3.84, 7.38, 6.65], "Si100": [0.9, 0.74, 2.27], "As108": [2.6, 7.95, 8.46]}}, {"charge": "−1", "unpaired_electrons": 0, "lowest_of_the_charges_tried_at_fermi_levels": "above 4.93 eV", "formation_energy_in_r2scan_ev": 11.61, "correction_included_in_hse06_ev": 0.25, "bonds_of_the_added_As": "Si at 2.17, Si at 2.23, Si at 2.74 Å", "unpaired_electrons_tried_in_either_method": [0], "starts": {"HSE06": 1, "r²SCAN": 8}, "largest_force_ev_per_angstrom": 0.041, "relaxed_positions_of_atoms_that_moved_over_0.15_angstrom": {"O4": [4.88, 6.57, 7.43], "O5": [5.33, 3.73, -0.19], "O7": [1.33, 1.0, 10.76], "O16": [8.25, 9.63, -0.21], "O17": [0.22, 7.75, 6.21], "O26": [3.05, -0.12, 8.15], "O27": [7.17, 11.13, 9.39], "O28": [11.67, 10.9, 1.04], "O36": [0.87, 0.74, 3.88], "O37": [10.32, 8.64, 1.23], "O39": [0.52, 2.15, 1.73], "O40": [10.42, 4.99, 9.87], "O43": [-0.1, 6.93, 8.96], "O45": [2.35, 11.74, 1.29], "O48": [2.7, 10.22, 10.17], "O50": [2.64, 6.54, 5.74], "O68": [1.15, 7.34, 3.75], "O70": [4.16, 1.54, 0.11], "Si73": [1.11, 6.79, 5.27], "Si79": [2.53, 0.15, 11.46], "Si86": [3.29, 9.96, 8.66], "Si89": [11.55, 7.96, 7.44], "Si97": [3.67, 7.43, 6.68], "Si100": [0.92, 0.7, 2.29], "As108": [2.34, 8.04, 8.36]}}], "notes_on_the_results": {"warnings": ["HSE06 often shares a hole between two O in silica, as at five of our six sites of Al there, where spin resonance finds it on one."]}}